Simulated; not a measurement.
{"formula": "CuBeGaSe3", "space_group": "Cm", "property": "point defect", "of": {"defect": "Be on Ga's site"}, "method": {"name": "DD-RSH-CAM supercell at one k-point, with the atoms held where r²SCAN left them after a search in PBEsol, and corrected for its size", "program": "VASP 6.6.1, with our DFT code for the band gap and the permittivities, and pydefect 0.10.1 for the correction"}, "notes": ["Charges from +1 to −1 were calculated, in a supercell of 54 atoms whose images lie 11.5 Å apart. There, at one mean-value k-point, away from Γ, VASP relaxed eight defect structures with PBEsol, and then, with r²SCAN, the best at each charge that the defect held. A relaxation stops, often at its first step in the second functional, once it is predicted to gain under 4 meV more in the first or 8 meV in the second, and that gain is counted. One that runs out of steps may have up to 50 meV left. The size correction (after Kumagai and Oba) uses a static permittivity of 9.7 to 10.3 by axis.", "The remaining notes are on the crystal's structure and ground state.", "r²SCAN puts Cu's and Ag's filled d levels too high, so such a compound's gap is typically 0.6 to 1.1 eV too narrow, and can close."], "caution": "Some of these results are doubtful; see the notes after them.", "structure": {"cell": {"a": 12.736, "b": 3.841, "c": 5.482, "beta": 115.42}, "sites": [["Cu", "2a", 0, 0, 0], ["Be", "2a", 0.3395, 0, 0.3417], ["Ga", "2a", 0.6694, 0, 0.6829], ["Se", "2a", 0.1771, 0, 0.4139], ["Se", "2a", 0.4933, 0, 0.7338], ["Se", "2a", 0.8373, 0, 0.1153]], "relaxed_in": "r²SCAN", "starting_structure": "a calculated one, made by putting other elements into a structure from the Materials Project or the Crystallography Open Database and relaxing it with the learned potential PET-OMat"}, "values": {"stable_charges": null, "transition_levels": null}, "ground_state": {"method": "r²SCAN", "program": "our DFT code", "energy_above_hull_meV_per_atom": 27, "magnetic_order": "none"}, "notes_on_the_results": {"notes": ["VASP then ran DD-RSH-CAM on two of the defect's structures and on the perfect cell, with the atoms held. Those are the states that were stable in r²SCAN or might become so, and the hybrid hasn't tested any other charge. The valence-band top is the perfect cell's highest level, moved by r²SCAN's step from its k-point to the true top, and the gap of 2.3 eV is DD-RSH-CAM's by our DFT code. DD-RSH-CAM's share of exact exchange falls from 100% at short range to 13% at long range, which is the inverse of the crystal's electronic permittivity, and is half way between at 0.4 Å. In our tests DD-RSH-CAM gives Cu₂O its measured gap, but makes those of CuCl, CuBr and CuI 0.5 to 0.8 eV too wide.", "Its levels in DD-RSH-CAM aren't settled, since at a charge of 0 a carrier has a wide orbital, which in so small a cell gains up to 0.2 eV too much by exchange with itself.", "Counting from the valence-band top, the study from r²SCAN's energies, in HSE06's gap of 1.8 eV, has (0/−1) shallow, about 0.12 eV from the valence-band top by a hydrogen-like model.", "These further numbers aren't settled. By DD-RSH-CAM's own states, at 0 and −1, (0/−1) lies 0.33 eV above the valence-band top. The energy of so spread a hole depends on the cell. At its one k-point, the perfect crystal's highest filled level lies 0.23 eV below the valence-band top, and the hole gains up to 0.23 eV by exchange with itself."], "on_the_method": {"known_error": "This sort of defect wasn't checked systematically, but donors' levels deeper than 0.1 eV were 0.4 eV from measured ones on average, and anion vacancies' 0.2 eV."}}, "run_times": {"this_property": ["Our DFT code, r²SCAN DFPT permittivity and Born charges with their ground state (6 atoms, 192 k-points, 1,296-point k-mesh for the density and further k-points of its own for the field's response): 89 s on 16 vCPUs (AMD EPYC).", "Our DFT code, RPA@r²SCAN dielectric matrix at one q-point with its ground state (6 atoms, 6 k-points, 1,087 empty bands, 150 eV screening cutoff): 31 s on 16 vCPUs (AMD EPYC).", "Our DFT code, DD-RSH-CAM single point (6 atoms, 135 k-points): 72 s on 16 vCPUs (AMD EPYC).", "Our DFT code, DD-RSH-CAM's screened stand-in single point with band energies (6 atoms, 135 k-points, bands at 4 k-points): 1.9 min on 16 vCPUs (AMD EPYC).", "Our DFT code, r²SCAN single point (6 atoms, 72 k-points): 5 s on 4 vCPUs (AMD EPYC 9R45).", "Our DFT code, HSE06 single point with band energies (6 atoms, 135 k-points, bands at 4 k-points): 91 s on 16 vCPUs (AMD EPYC).", "Our DFT code, r²SCAN single point with band energies (6 atoms, 144 k-points, bands at 4 k-points): 9 s on 4 vCPUs (AMD EPYC).", "Our DFT code, r²SCAN DFPT Γ-point phonons, permittivity and Born charges with their ground state (6 atoms, 192 k-points, 1,296-point k-mesh for the density and further k-points of its own for the field's response): 2.0 min on 16 vCPUs (AMD EPYC).", "pydefect, finite-size charge corrections, 8 runs: 2 to 3 s each on 4 vCPUs (AMD EPYC), summing to 17 s.", "Its runs, timed or not, include those on the perfect crystal, and the semilocal search for the defect's structures."]}}